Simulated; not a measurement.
{"material": "TaB₂ on Ge(001)", "family": "metallic compounds on silicon and germanium", "design": {"semiconductor": "Ge", "face": "(001)", "contact": "TaB2"}, "name": "TaB₂ on Ge(001)", "semiconductor": "Ge", "semiconductor_face": "(001)", "contact": "TaB2", "contact_structure": "AlB₂ type", "contact_space_group": "P6/mmm", "spin": "none, so any magnetic order is left out", "terminating_element": null, "segregated_element": null, "method": "Periodic cells of alternating semiconductor and contact, each with two interfaces and its own orientation of the contact, which takes the strain. The learned potential PET-MAD chose each cell's endings and arrangement. Our DFT code then relaxed all but the semiconductor's middle in r²SCAN (PAW, 480 eV). A barrier joins r²SCAN's Fermi level to the bulk's HSE06 band edges through the electrostatic potential in that middle, with spin–orbit coupling in the valence edge. It and the interface energy are means of the cell's two interfaces. The interface energy is against the bulk semiconductor and the strained contact, whose strain energy is the learned potential's, at the chemical potentials given, which are in the middle of any range that is left free, and against the pure element for any added atoms. That with no reservoir has each cell at the potentials that favour it least, of those that the two crystals allow. A relaxation has settled once its forces are under 0.12 eV/Å and the next step promises under 0.03 eV, or once they are under 0.35 eV/Å and two steps have gained under 0.03 eV.", "check_against_measurements": {"summary": "This method failed its comparison with measurements on such contacts. Against published barriers of 12 compound contacts on Si and Ge, half of them sputtered nitrides and most with one reading, it was 0.30 eV off (root mean square). The difference between two contacts was 0.36 eV off, which is worse than the 0.26 eV of predicting none, and had the right sign in only 7 of 18 pairs that differ by 0.2 eV or more. Three of the nitrides, including the worst miss, had an amorphous layer at the interface, which the calculation lacks, but it fails without them too. SiGe and interface energies are unchecked. So these values are this method's, and aren't known to be a real contact's.", "properties": {}}, "known_limit": "In the comparison with measurements, six of the seven contacts on Ge whose electron barriers were calculated under 0.35 eV measure 0.49 to 0.60 eV. So a low calculated electron barrier on Ge, or a high one for holes, is probably not a real contact's.", "notes": ["every interface is clean and at 0 K; the search lets the outer 3 to 4 Å of each crystal mix, which for a reactive metal can take up most or all of the contact, as that may be only 11 Å thick", "the search is short and can miss the lowest arrangement, and the barriers have no image lowering or band bending", "the k-mesh is shifted to leave out the zone's centre, so states at a band's very edge aren't sampled; a negative barrier means that the Fermi level lies in the band, and its size is rough", "VASP supplied the band edges' small steps from the k-mesh to the true extrema, and the spin–orbit shift"], "caution": "Some of these results are doubtful; see the notes after them.", "electron_barrier_eV": 0.6, "hole_barrier_eV": 0.05, "hse06_band_gap_eV": 0.65, "interface_energy_J_per_m2": 1.36, "interface_energy_with_no_reservoir_J_per_m2": 2.28, "values_are": "means over the cells", "cells_without_a_result": 0, "barrier_standard_error_eV": 0.1, "barrier_standard_error_is": "from these cells' scatter", "chemical_potentials_against_the_elements_eV": {"Ge": 0.0, "Ta": -1.02, "B": -0.51}, "cells": [{"contact_face": "(10-10)", "contact_strains_percent": [2.7, -4.0], "area_angstrom2": 80.5, "formula": "B80Ge81Ta48", "electron_barrier_eV": 0.7, "hole_barrier_eV": -0.05, "interface_energy_J_per_m2": 1.36, "depth_of_the_deepest_atom_whose_bonding_differs_from_the_bulks_angstrom": 4.3, "k_mesh": [4, 4, 1], "largest_force_eV_per_angstrom": 0.11, "relaxation_settled": true, "thickest_mixed_layer_angstrom": 0.0, "contact_atoms": 128, "contact_atoms_over_3.6_angstrom_from_the_semiconductors": 95, "structure_from_the_learned_potential": {"lattice_angstrom": [[4.013, 8.027, 0.0], [-8.027, 4.013, 0.0], [-5.544, -2.246, 38.214]], "species": ["Ta", "Ta", "Ta", "Ta", "Ta", "Ta", "Ta", "Ta", "B", "B", "B", "B", "B", "B", "B", "B", "B", "B", "B", "B", "B", "B", "B", "B", "Ta", "Ta", "Ta", "Ta", "Ta", "Ta", "Ta", "Ta", "Ge", "Ge", "Ge", "Ge", "Ge", "Ge", "Ge", "Ge", "Ge", "Ge", "Ge", "Ge", "Ge", "Ge", "Ge", "Ge", "Ge", "Ge", "Ge", "Ge", "Ge", "Ge", "Ge", "Ge", "Ge", "Ge", "Ge", "Ge", "Ge", "Ge", "Ge", "Ge", "Ge", "Ge", "Ge", "Ge", "Ge", "Ge", "Ge", "Ge", "Ge", "Ge", "Ge", "Ge", "Ge", "Ge", "Ge", "Ge", "Ge", "Ge", "Ge", "Ge", "Ge", "Ge", "Ge", "Ge", "Ge", "Ge", "Ge", "Ge", "Ge", "Ge", "Ge", "Ge", "Ge", "Ge", "Ge", "Ge", "Ge", "Ge", "Ge", "Ge", "Ge", "Ge", "Ge", "Ge", "Ge", "Ge", "Ge", "Ge", "Ge", "Ta", "Ta", "Ta", "Ta", "Ta", "Ta", "Ta", "Ta", "B", "B", "B", "B", "B", "B", "B", "B", "B", "B", "B", "B", "B", "B", "B", "B", "Ta", "Ta", "Ta", "Ta", "Ta", "Ta", "Ta", "Ta", "B", "B", "B", "B", "B", "B", "B", "B", "B", "B", "B", "B", "B", "B", "B", "B", "Ta", "Ta", "Ta", "Ta", "Ta", "Ta", "Ta", "Ta", "B", "B", "B", "B", "B", "B", "B", "B", "B", "B", "B", "B", "B", "B", "B", "B", "Ta", "Ta", "Ta", "Ta", "Ta", "Ta", "Ta", "Ta", "B", "B", "B", "B", "B", "B", "B", "B", "B", "B", "B", "B", "B", "B", "B", "B"], "cartesian_positions_angstrom": [[3.004, 8.048, -16.505], [0.994, 4.027, -16.504], [-0.004, 7.044, -16.506], [-4.025, 9.044, -16.506], [-2.004, 3.031, -16.502], [-6.037, 5.031, -16.502], [-1.017, 10.052, -16.501], [-3.011, 6.038, -16.5], [-4.021, 4.032, -15.623], [1.0, 9.053, -15.606], [-5.028, 7.036, -15.606], [-2.014, 8.046, -15.603], [1.999, 6.038, -15.599], [-3.027, 11.062, -15.599], [-1.001, 5.028, -15.598], [-0.007, 2.024, -15.579], [-4.533, 10.554, -14.702], [0.507, 5.538, -14.701], [-1.504, 1.53, -14.689], [-6.535, 6.534, -14.69], [-5.539, 3.53, -14.682], [-2.499, 4.536, -14.682], [-0.503, 8.561, -14.67], [-3.522, 7.532, -14.669], [-3.51, 2.551, -13.916], [-4.528, 5.515, -13.914], [-1.473, 6.552, -13.901], [-2.553, 9.542, -13.902], [-5.536, 8.53, -13.879], [1.509, 7.561, -13.879], [-0.491, 3.54, -13.833], [-7.547, 4.522, -13.833], [-3.487, 7.474, -12.224], [-0.533, 8.62, -12.229], [-2.504, 4.653, -12.213], [-5.524, 3.407, -12.21], [-1.603, 1.607, -12.132], [-6.426, 6.449, -12.13], [0.58, 5.608, -12.092], [-4.61, 10.479, -12.093], [-2.895, 6.023, -10.002], [2.009, 6.029, -10.018], [-1.107, 10.052, -10.001], [-2.555, 2.006, -9.796], [-5.462, 6.033, -9.798], [-1.999, 8.037, -8.686], [-2.078, 4.073, -8.529], [-5.941, 3.97, -8.527], [1.942, 7.995, -8.53], [-5.944, 8.073, -8.536], [0.003, 4.016, -7.178], [4.019, 8.031, -7.175], [-0.058, 7.935, -7.113], [-3.946, 8.126, -7.116], [-4.009, 4.016, -7.003], [-0.008, 9.98, -5.675], [-4.004, 6.08, -5.677], [-4.005, 10.091, -5.672], [0.002, 2.01, -5.723], [-0.006, 5.968, -5.672], [2.007, 6.02, -4.257], [-2.007, 2.007, -4.257], [-2.007, 6.02, -4.257], [-2.007, 10.033, -4.257], [-6.02, 6.02, -4.257], [2.007, 8.027, -2.838], [-2.007, 4.013, -2.838], [-2.007, 8.027, -2.838], [-6.02, 4.013, -2.838], [-6.02, 8.027, -2.838], [-4.013, 8.027, -1.419], [0.0, 0.0, -1.419], [0.0, 4.013, -1.419], [0.0, 8.027, -1.419], [-4.013, 4.013, -1.419], [-4.013, 10.033, 0.0], [0.0, 2.007, 0.0], [0.0, 6.02, 0.0], [0.0, 10.033, 0.0], [-4.013, 6.02, 0.0], [-2.007, 6.02, 1.419], [-2.007, 10.033, 1.419], [-6.02, 6.02, 1.419], [2.007, 6.02, 1.419], [-2.007, 2.007, 1.419], [-2.007, 8.027, 2.838], [-6.02, 4.013, 2.838], [-6.02, 8.027, 2.838], [2.007, 8.027, 2.838], [-2.007, 4.013, 2.838], [0.0, 4.013, 4.257], [0.0, 8.027, 4.257], [-4.013, 4.013, 4.257], [-4.013, 8.027, 4.257], [0.0, 0.0, 4.257], [-0.024, 6.009, 5.741], [-0.009, 10.003, 5.642], [-4.045, 6.067, 5.714], [-4.025, 10.024, 5.691], [0.024, 2.013, 5.707], [2.017, 5.307, 7.009], [-6.037, 6.711, 7.15], [-2.037, 1.95, 7.091], [-1.981, 10.064, 7.089], [-2.036, 6.168, 7.233], [-2.546, 3.996, 8.423], [-4.983, 3.476, 8.811], [-1.914, 8.303, 8.845], [0.644, 1.707, 9.347], [1.444, 8.886, 9.344], [2.594, 5.871, 9.378], [-4.588, 6.747, 9.422], [-0.377, 4.883, 9.454], [-1.531, 2.801, 10.959], [-2.55, 5.778, 10.994], [-0.566, 9.784, 10.959], [0.481, 6.83, 11.002], [3.475, 7.816, 10.994], [-3.535, 8.792, 10.995], [1.5, 3.794, 11.028], [-5.553, 4.761, 11.042], [-0.522, 4.8, 11.771], [0.466, 1.786, 11.79], [-4.538, 6.789, 11.799], [1.476, 8.822, 11.806], [2.474, 5.806, 11.815], [-3.539, 3.77, 11.793], [-2.557, 10.789, 11.793], [-1.536, 7.786, 11.812], [-2.032, 4.291, 12.7], [-1.036, 1.288, 12.705], [0.974, 5.311, 12.712], [-3.042, 7.29, 12.715], [-0.035, 8.314, 12.717], [-6.05, 6.293, 12.724], [-4.056, 10.311, 12.72], [-5.044, 3.26, 12.727], [-0.035, 3.292, 13.605], [-1.035, 6.291, 13.612], [1.975, 7.31, 13.616], [-3.039, 2.28, 13.61], [-5.042, 8.304, 13.617], [-4.042, 5.288, 13.618], [-7.06, 4.291, 13.619], [-2.043, 9.297, 13.622], [-5.049, 3.28, 14.524], [-0.033, 8.303, 14.524], [-1.034, 1.284, 14.522], [-4.044, 10.312, 14.526], [-3.041, 7.295, 14.525], [-2.038, 4.288, 14.517], [0.972, 5.296, 14.523], [-6.052, 6.298, 14.526], [-2.54, 10.811, 15.426], [-1.537, 7.799, 15.425], [1.473, 8.808, 15.425], [2.477, 5.797, 15.424], [-4.546, 6.797, 15.426], [-3.542, 3.786, 15.424], [-0.534, 4.792, 15.423], [0.469, 1.784, 15.422], [-3.544, 8.805, 16.316], [-2.539, 5.794, 16.316], [0.47, 6.8, 16.316], [1.473, 3.79, 16.314], [-5.55, 4.791, 16.315], [-0.534, 9.808, 16.316], [-1.537, 2.787, 16.315], [3.479, 7.804, 16.317], [-2.54, 10.813, 17.215], [-1.537, 7.802, 17.214], [1.473, 8.806, 17.214], [2.477, 5.797, 17.214], [-4.547, 6.799, 17.214], [-3.544, 3.789, 17.214], [-0.534, 4.793, 17.213], [0.47, 1.783, 17.213], [-4.045, 10.312, 18.112], [-3.042, 7.301, 18.112], [-0.032, 8.304, 18.113], [0.971, 5.295, 18.111], [-6.052, 6.298, 18.111], [-5.048, 3.288, 18.112], [-2.039, 4.291, 18.112], [-1.035, 1.282, 18.112], [-5.049, 8.306, 19.005], [-4.046, 5.296, 19.007], [-1.037, 6.298, 19.005], [-0.034, 3.288, 19.005], [-7.055, 4.293, 19.006], [-2.038, 9.308, 19.006], [-3.043, 2.284, 19.007], [1.974, 7.302, 19.005], [-4.043, 10.313, 19.901], [-3.041, 7.304, 19.903], [-0.033, 8.303, 19.903], [0.969, 5.295, 19.901], [-6.053, 6.301, 19.901], [-5.048, 3.289, 19.903], [-2.04, 4.292, 19.903], [-1.035, 1.281, 19.901], [2.476, 5.797, 20.797], [-4.548, 6.804, 20.801], [-1.537, 7.804, 20.806], [-0.537, 4.794, 20.802], [0.469, 1.784, 20.802], [-2.538, 10.814, 20.802], [-3.544, 3.79, 20.8], [1.474, 8.804, 20.801]]}, "structure_relaxed_in_r2scan": {"lattice_angstrom": [[4.013, 8.027, 0.0], [-8.027, 4.013, 0.0], [-5.55, -2.284, 38.334]], "species": ["Ta", "Ta", "Ta", "Ta", "Ta", "Ta", "Ta", "Ta", "B", "B", "B", "B", "B", "B", "B", "B", "B", "B", "B", "B", "B", "B", "B", "B", "Ta", "Ta", "Ta", "Ta", "Ta", "Ta", "Ta", "Ta", "Ge", "Ge", "Ge", "Ge", "Ge", "Ge", "Ge", "Ge", "Ge", "Ge", "Ge", "Ge", "Ge", "Ge", "Ge", "Ge", "Ge", "Ge", "Ge", "Ge", "Ge", "Ge", "Ge", "Ge", "Ge", "Ge", "Ge", "Ge", "Ge", "Ge", "Ge", "Ge", "Ge", "Ge", "Ge", "Ge", "Ge", "Ge", "Ge", "Ge", "Ge", "Ge", "Ge", "Ge", "Ge", "Ge", "Ge", "Ge", "Ge", "Ge", "Ge", "Ge", "Ge", "Ge", "Ge", "Ge", "Ge", "Ge", "Ge", "Ge", "Ge", "Ge", "Ge", "Ge", "Ge", "Ge", "Ge", "Ge", "Ge", "Ge", "Ge", "Ge", "Ge", "Ge", "Ge", "Ge", "Ge", "Ge", "Ge", "Ge", "Ge", "Ta", "Ta", "Ta", "Ta", "Ta", "Ta", "Ta", "Ta", "B", "B", "B", "B", "B", "B", "B", "B", "B", "B", "B", "B", "B", "B", "B", "B", "Ta", "Ta", "Ta", "Ta", "Ta", "Ta", "Ta", "Ta", "B", "B", "B", "B", "B", "B", "B", "B", "B", "B", "B", "B", "B", "B", "B", "B", "Ta", "Ta", "Ta", "Ta", "Ta", "Ta", "Ta", "Ta", "B", "B", "B", "B", "B", "B", "B", "B", "B", "B", "B", "B", "B", "B", "B", "B", "Ta", "Ta", "Ta", "Ta", "Ta", "Ta", "Ta", "Ta", "B", "B", "B", "B", "B", "B", "B", "B", "B", "B", "B", "B", "B", "B", "B", "B"], "cartesian_positions_angstrom": [[3.001, 8.049, -16.575], [0.987, 4.031, -16.579], [-0.016, 7.043, -16.581], [-4.024, 9.052, -16.58], [-2.016, 3.029, -16.586], [-6.037, 5.04, -16.584], [-1.019, 10.055, -16.584], [-3.02, 6.038, -16.583], [-4.023, 4.034, -15.678], [0.997, 9.053, -15.656], [-5.034, 7.04, -15.659], [-2.019, 8.048, -15.652], [1.994, 6.039, -15.648], [-3.033, 11.066, -15.643], [-1.005, 5.028, -15.643], [-0.014, 2.027, -15.619], [-4.539, 10.555, -14.741], [0.499, 5.539, -14.741], [-1.505, 1.53, -14.74], [-6.548, 6.54, -14.741], [-5.548, 3.542, -14.747], [-2.499, 4.528, -14.75], [-0.51, 8.561, -14.73], [-3.526, 7.536, -14.73], [-3.531, 2.544, -13.976], [-4.514, 5.529, -13.976], [-1.477, 6.554, -13.944], [-2.559, 9.546, -13.946], [-5.541, 8.532, -13.938], [1.503, 7.559, -13.934], [-0.517, 3.537, -13.854], [-7.538, 4.531, -13.85], [-3.48, 7.48, -12.157], [-0.558, 8.62, -12.176], [-2.541, 4.696, -12.157], [-5.496, 3.383, -12.157], [-1.661, 1.693, -12.093], [-6.358, 6.343, -12.079], [0.565, 5.617, -12.115], [-4.592, 10.452, -12.115], [-2.869, 5.995, -9.871], [2.003, 6.023, -10.028], [-1.132, 10.049, -9.885], [-2.592, 1.993, -9.748], [-5.421, 6.031, -9.74], [-2.002, 8.026, -8.609], [-2.075, 4.051, -8.49], [-5.945, 3.966, -8.494], [1.931, 7.978, -8.507], [-5.938, 8.077, -8.509], [0.008, 4.016, -7.157], [4.012, 8.024, -7.158], [-0.052, 7.927, -7.072], [-3.956, 8.124, -7.074], [-4.011, 4.01, -6.984], [-0.008, 9.979, -5.664], [-4.005, 6.07, -5.666], [-4.007, 10.089, -5.654], [0.001, 2.006, -5.718], [-0.005, 5.963, -5.653], [2.007, 6.02, -4.257], [-2.007, 2.007, -4.257], [-2.007, 6.02, -4.257], [-2.007, 10.033, -4.257], [-6.02, 6.02, -4.257], [2.007, 8.027, -2.838], [-2.007, 4.013, -2.838], [-2.007, 8.027, -2.838], [-6.02, 4.013, -2.838], [-6.02, 8.027, -2.838], [-4.013, 8.027, -1.419], [0.0, 0.0, -1.419], [0.0, 4.013, -1.419], [0.0, 8.027, -1.419], [-4.013, 4.013, -1.419], [-4.013, 10.033, 0.0], [0.0, 2.007, 0.0], [0.0, 6.02, 0.0], [0.0, 10.033, 0.0], [-4.013, 6.02, 0.0], [-2.007, 6.02, 1.419], [-2.007, 10.033, 1.419], [-6.02, 6.02, 1.419], [2.007, 6.02, 1.419], [-2.007, 2.007, 1.419], [-2.007, 8.027, 2.838], [-6.02, 4.013, 2.838], [-6.02, 8.027, 2.838], [2.007, 8.027, 2.838], [-2.007, 4.013, 2.838], [0.0, 4.013, 4.257], [0.0, 8.027, 4.257], [-4.013, 4.013, 4.257], [-4.013, 8.027, 4.257], [0.0, 0.0, 4.257], [-0.004, 6.014, 5.742], [0.037, 10.025, 5.632], [-3.983, 6.069, 5.674], [-4.029, 10.043, 5.652], [0.052, 2.019, 5.732], [2.044, 5.308, 6.976], [-5.931, 6.752, 7.055], [-2.017, 1.971, 7.13], [-1.976, 10.173, 6.992], [-2.018, 6.251, 7.213], [-2.586, 4.072, 8.39], [-5.025, 3.538, 8.788], [-2.156, 8.45, 8.682], [0.594, 1.626, 9.323], [1.36, 8.857, 9.309], [2.603, 5.778, 9.346], [-4.636, 6.612, 9.353], [-0.395, 4.9, 9.416], [-1.566, 2.751, 10.985], [-2.596, 5.721, 11.002], [-0.581, 9.75, 10.952], [0.479, 6.776, 11.026], [3.429, 7.768, 11.001], [-3.562, 8.731, 10.963], [1.474, 3.74, 11.029], [-5.585, 4.72, 11.074], [-0.552, 4.754, 11.79], [0.437, 1.74, 11.804], [-4.564, 6.749, 11.843], [1.459, 8.771, 11.837], [2.458, 5.754, 11.838], [-3.564, 3.733, 11.774], [-2.587, 10.747, 11.785], [-1.558, 7.731, 11.787], [-2.061, 4.254, 12.707], [-1.052, 1.238, 12.725], [0.952, 5.26, 12.725], [-3.063, 7.252, 12.724], [-0.051, 8.263, 12.716], [-6.077, 6.261, 12.744], [-4.069, 10.261, 12.708], [-5.07, 3.219, 12.728], [-0.058, 3.247, 13.646], [-1.055, 6.253, 13.648], [1.96, 7.26, 13.664], [-3.052, 2.244, 13.647], [-5.069, 8.261, 13.663], [-4.06, 5.248, 13.656], [-7.077, 4.243, 13.653], [-2.061, 9.257, 13.635], [-5.068, 3.238, 14.539], [-0.053, 8.266, 14.533], [-1.051, 1.244, 14.54], [-4.06, 10.269, 14.537], [-3.059, 7.256, 14.538], [-2.057, 4.25, 14.531], [0.952, 5.256, 14.539], [-6.074, 6.257, 14.543], [-2.557, 10.768, 15.445], [-1.553, 7.764, 15.44], [1.458, 8.773, 15.448], [2.46, 5.757, 15.45], [-4.567, 6.756, 15.45], [-3.561, 3.747, 15.448], [-0.55, 4.756, 15.449], [0.452, 1.745, 15.446], [-3.554, 8.768, 16.354], [-2.554, 5.763, 16.357], [0.452, 6.766, 16.354], [1.457, 3.752, 16.35], [-5.567, 4.755, 16.353], [-0.552, 9.767, 16.352], [-1.552, 2.752, 16.353], [3.466, 7.765, 16.352], [-2.554, 10.776, 17.238], [-1.552, 7.765, 17.238], [1.46, 8.771, 17.237], [2.462, 5.762, 17.239], [-4.563, 6.762, 17.239], [-3.56, 3.753, 17.236], [-0.548, 4.759, 17.24], [0.454, 1.747, 17.238], [-4.058, 10.276, 18.163], [-3.055, 7.267, 18.164], [-0.045, 8.268, 18.164], [0.96, 5.259, 18.164], [-6.066, 6.265, 18.165], [-5.062, 3.254, 18.163], [-2.053, 4.256, 18.163], [-1.048, 1.246, 18.165], [-5.06, 8.269, 19.048], [-4.054, 5.264, 19.056], [-1.05, 6.264, 19.046], [-0.046, 3.255, 19.045], [-7.069, 4.258, 19.045], [-2.051, 9.273, 19.049], [-3.058, 2.247, 19.052], [1.962, 7.272, 19.049], [-4.058, 10.276, 19.953], [-3.055, 7.269, 19.955], [-0.045, 8.272, 19.954], [0.957, 5.262, 19.955], [-6.067, 6.263, 19.955], [-5.058, 3.256, 19.955], [-2.053, 4.259, 19.958], [-1.047, 1.248, 19.955], [2.464, 5.764, 20.86], [-4.559, 6.768, 20.867], [-1.549, 7.77, 20.872], [-0.546, 4.761, 20.868], [0.458, 1.75, 20.865], [-2.552, 10.78, 20.869], [-3.556, 3.757, 20.868], [1.462, 8.771, 20.866]]}}, {"contact_face": "(0001)", "contact_strains_percent": [2.1, -4.6], "area_angstrom2": 96.6, "formula": "B96Ge102Ta60", "electron_barrier_eV": 0.49, "hole_barrier_eV": 0.16, "interface_energy_J_per_m2": 1.36, "rough_electron_barriers_at_the_semiconductors_upper_and_lower_faces_from_the_field_in_its_middle_eV": [0.58, 0.41], "depth_of_the_deepest_atom_whose_bonding_differs_from_the_bulks_angstrom": 4.1, "k_mesh": [4, 4, 1], "largest_force_eV_per_angstrom": 0.061, "relaxation_settled": true, "thickest_mixed_layer_angstrom": 0.0, "contact_atoms": 156, "contact_atoms_over_3.6_angstrom_from_the_semiconductors": 132, "structure_from_the_learned_potential": {"lattice_angstrom": [[4.013, 8.027, 0.0], [-8.027, 8.027, 0.0], [-1.44, 1.158, 38.958]], "species": ["B", "B", "B", "B", "B", "B", "B", "B", "B", "B", "B", "B", "B", "B", "B", "B", "B", "B", "B", "B", "B", "B", "B", "B", "Ta", "Ta", "Ta", "Ta", "Ta", "Ta", "Ta", "Ta", "Ta", "Ta", "Ta", "Ta", "Ge", "Ge", "Ge", "Ge", "Ge", "Ge", "Ge", "Ge", "Ge", "Ge", "Ge", "Ge", "Ge", "Ge", "Ge", "Ge", "Ge", "Ge", "Ge", "Ge", "Ge", "Ge", "Ge", "Ge", "Ge", "Ge", "Ge", "Ge", "Ge", "Ge", "Ge", "Ge", "Ge", "Ge", "Ge", "Ge", "Ge", "Ge", "Ge", "Ge", "Ge", "Ge", "Ge", "Ge", "Ge", "Ge", "Ge", "Ge", "Ge", "Ge", "Ge", "Ge", "Ge", "Ge", "Ge", "Ge", "Ge", "Ge", "Ge", "Ge", "Ge", "Ge", "Ge", "Ge", "Ge", "Ge", "Ge", "Ge", "Ge", "Ge", "Ge", "Ge", "Ge", "Ge", "Ge", "Ge", "Ge", "Ge", "Ge", "Ge", "Ge", "Ge", "Ge", "Ge", "Ge", "Ge", "Ge", "Ge", "Ge", "Ge", "Ge", "Ge", "Ge", "Ge", "Ge", "Ge", "Ge", "Ge", "Ge", "Ge", "Ge", "Ge", "Ta", "Ta", "Ta", "Ta", "Ta", "Ta", "Ta", "Ta", "Ta", "Ta", "Ta", "Ta", "B", "B", "B", "B", "B", "B", "B", "B", "B", "B", "B", "B", "B", "B", "B", "B", "B", "B", "B", "B", "B", "B", "B", "B", "Ta", "Ta", "Ta", "Ta", "Ta", "Ta", "Ta", "Ta", "Ta", "Ta", "Ta", "Ta", "B", "B", "B", "B", "B", "B", "B", "B", "B", "B", "B", "B", "B", "B", "B", "B", "B", "B", "B", "B", "B", "B", "B", "B", "Ta", "Ta", "Ta", "Ta", "Ta", "Ta", "Ta", "Ta", "Ta", "Ta", "Ta", "Ta", "B", "B", "B", "B", "B", "B", "B", "B", "B", "B", "B", "B", "B", "B", "B", "B", "B", "B", "B", "B", "B", "B", "B", "B", "Ta", "Ta", "Ta", "Ta", "Ta", "Ta", "Ta", "Ta", "Ta", "Ta", "Ta", "Ta"], "cartesian_positions_angstrom": [[1.021, 2.103, -13.031], [-0.992, 10.126, -13.028], [-4.003, 10.135, -13.031], [-2.664, 12.815, -13.007], [-1.998, 2.107, -13.005], [-2.555, 11.03, -13.012], [-5.556, 11.031, -13.008], [-5.34, 7.443, -12.999], [-2.334, 7.44, -12.992], [2.352, 4.794, -12.994], [-0.657, 4.781, -12.985], [3.685, 7.456, -12.991], [-0.547, 3.007, -12.993], [-3.89, 8.336, -13.002], [-6.899, 8.344, -12.995], [-3.673, 4.784, -12.98], [0.458, 11.028, -12.988], [0.677, 7.446, -12.978], [-0.88, 8.336, -12.984], [-4.226, 13.714, -12.981], [2.127, 8.347, -12.976], [-5.222, 5.673, -12.973], [-2.221, 5.668, -12.965], [0.798, 5.676, -12.959], [-2.454, 9.248, -11.462], [-5.433, 9.244, -11.462], [-0.419, 1.236, -11.443], [0.557, 9.252, -11.43], [0.935, 3.848, -11.423], [-1.118, 11.879, -11.423], [-4.107, 11.931, -11.426], [-2.106, 3.877, -11.387], [-2.776, 14.588, -11.384], [-0.778, 6.546, -11.365], [-3.78, 6.582, -11.346], [2.259, 6.58, -11.346], [-3.963, 10.182, -9.361], [-0.497, 4.694, -9.33], [3.752, 7.724, -9.292], [0.548, 7.569, -9.303], [-3.743, 4.793, -9.31], [-1.992, 2.137, -9.26], [2.231, 4.852, -9.218], [-2.436, 12.856, -9.222], [-5.494, 7.583, -9.211], [-1.051, 10.076, -9.227], [-6.843, 10.077, -9.23], [-2.277, 7.709, -9.204], [-4.101, 12.051, -7.427], [-3.927, 7.972, -7.266], [-0.787, 4.074, -6.965], [-3.294, 4.083, -6.964], [0.799, 7.94, -6.892], [3.308, 7.93, -6.87], [-0.038, 2.01, -5.743], [0.003, 5.994, -5.639], [0.044, 10.031, -5.749], [-3.992, 6.05, -5.677], [-4.019, 10.05, -5.784], [-4.031, 13.938, -5.686], [-6.02, 6.02, -4.257], [-6.02, 10.033, -4.257], [2.007, 6.02, -4.257], [-2.007, 2.007, -4.257], [-2.007, 6.02, -4.257], [-2.007, 10.033, -4.257], [-6.02, 8.027, -2.838], [-6.02, 12.04, -2.838], [2.007, 8.027, -2.838], [-2.007, 4.013, -2.838], [-2.007, 8.027, -2.838], [-2.007, 12.04, -2.838], [-4.013, 4.013, -1.419], [-4.013, 8.027, -1.419], [-4.013, 12.04, -1.419], [-8.027, 8.027, -1.419], [0.0, 4.013, -1.419], [0.0, 8.027, -1.419], [-4.013, 6.02, 0.0], [-4.013, 10.033, 0.0], [-4.013, 14.047, 0.0], [0.0, 2.007, 0.0], [0.0, 6.02, 0.0], [0.0, 10.033, 0.0], [-2.007, 2.007, 1.419], [-2.007, 6.02, 1.419], [-2.007, 10.033, 1.419], [-6.02, 6.02, 1.419], [-6.02, 10.033, 1.419], [2.007, 6.02, 1.419], [-2.007, 4.013, 2.838], [-2.007, 8.027, 2.838], [-2.007, 12.04, 2.838], [-6.02, 8.027, 2.838], [-6.02, 12.04, 2.838], [2.007, 8.027, 2.838], [-8.027, 8.027, 4.257], [0.0, 4.013, 4.257], [0.0, 8.027, 4.257], [-4.013, 4.013, 4.257], [-4.013, 8.027, 4.257], [-4.013, 12.04, 4.257], [0.012, 2.001, 5.635], [-0.001, 6.019, 5.74], [-0.003, 10.031, 5.628], [-4.01, 6.02, 5.733], [-4.031, 10.039, 5.631], [-4.014, 14.047, 5.759], [-2.021, 10.087, 7.0], [2.012, 9.969, 7.004], [-6.02, 10.045, 7.05], [-2.01, 6.01, 7.213], [-6.0, 6.042, 7.229], [1.989, 5.993, 7.241], [-2.036, 8.145, 8.493], [-1.99, 3.878, 8.499], [-6.044, 8.121, 8.584], [-2.012, 11.993, 8.583], [1.997, 8.066, 8.601], [-5.988, 11.954, 8.62], [0.046, 11.266, 9.793], [-3.998, 8.817, 9.808], [-0.077, 8.769, 9.811], [-0.027, 3.207, 9.817], [-0.019, 0.694, 10.02], [-3.982, 11.33, 10.048], [-5.174, 5.888, 12.057], [-2.051, 5.947, 12.048], [1.031, 6.029, 12.072], [-4.098, 14.034, 12.082], [-3.449, 3.474, 12.211], [2.386, 8.579, 12.221], [-2.449, 11.379, 12.225], [-0.488, 3.522, 12.226], [-6.722, 8.657, 12.238], [-0.61, 8.45, 12.228], [-5.393, 11.315, 12.246], [-3.794, 8.492, 12.249], [-1.872, 2.37, 14.278], [-0.866, 10.381, 14.276], [-2.206, 7.7, 14.301], [1.126, 2.38, 14.317], [-3.879, 10.386, 14.321], [-5.242, 7.7, 14.336], [-3.554, 5.071, 14.344], [2.484, 5.054, 14.347], [0.83, 7.712, 14.357], [-2.555, 13.082, 14.354], [-0.522, 5.077, 14.355], [3.816, 7.723, 14.359], [-2.316, 9.498, 15.887], [-1.988, 4.157, 15.891], [0.693, 9.512, 15.891], [-0.983, 12.172, 15.891], [-0.316, 1.49, 15.902], [0.574, 11.286, 15.896], [-5.333, 9.503, 15.901], [-3.992, 12.173, 15.905], [1.026, 4.158, 15.908], [-0.434, 3.268, 15.909], [-0.761, 8.614, 15.906], [-3.659, 6.836, 15.91], [-2.43, 11.277, 15.908], [-0.649, 6.841, 15.914], [-3.772, 8.605, 15.912], [-5.446, 11.284, 15.917], [2.366, 6.834, 15.925], [-6.67, 6.832, 15.926], [2.25, 8.625, 15.928], [-6.784, 8.619, 15.932], [-2.099, 5.941, 15.927], [-5.11, 5.933, 15.933], [-4.106, 13.96, 15.94], [0.916, 5.939, 15.94], [-1.879, 2.376, 17.569], [3.81, 7.725, 17.581], [-2.544, 13.064, 17.574], [-0.871, 10.394, 17.562], [0.799, 7.728, 17.575], [2.474, 5.04, 17.579], [-3.88, 10.391, 17.565], [-2.21, 7.724, 17.572], [-0.539, 5.044, 17.572], [1.132, 2.373, 17.572], [-5.219, 7.721, 17.577], [-3.548, 5.04, 17.566], [-0.312, 1.483, 19.257], [-6.665, 6.83, 19.258], [-0.98, 12.18, 19.255], [0.691, 9.509, 19.256], [2.363, 6.832, 19.259], [-3.989, 12.179, 19.258], [-2.317, 9.507, 19.254], [-0.647, 6.832, 19.256], [1.025, 4.156, 19.259], [-5.327, 9.507, 19.256], [-3.655, 6.83, 19.255], [-1.985, 4.157, 19.257], [-0.432, 3.262, 19.257], [-6.784, 8.612, 19.259], [-5.112, 5.932, 19.256], [0.572, 11.287, 19.254], [2.244, 8.614, 19.259], [-4.108, 13.96, 19.259], [-2.436, 11.284, 19.255], [-0.765, 8.612, 19.256], [0.906, 5.936, 19.257], [-5.446, 11.284, 19.257], [-3.774, 8.61, 19.257], [-2.104, 5.934, 19.254], [-1.877, 2.371, 20.936], [3.809, 7.722, 20.937], [-2.543, 13.07, 20.937], [-0.872, 10.396, 20.936], [0.798, 7.722, 20.938], [2.472, 5.046, 20.937], [-3.881, 10.395, 20.937], [-2.21, 7.72, 20.936], [-0.539, 5.047, 20.938], [1.134, 2.37, 20.936], [-5.219, 7.72, 20.937], [-3.548, 5.045, 20.938], [-0.313, 1.481, 22.617], [-6.665, 6.831, 22.618], [-0.979, 12.181, 22.622], [0.691, 9.507, 22.619], [2.364, 6.834, 22.618], [-3.989, 12.182, 22.62], [-2.317, 9.504, 22.62], [-0.647, 6.833, 22.621], [1.026, 4.158, 22.619], [-5.327, 9.505, 22.616], [-3.654, 6.83, 22.621], [-1.984, 4.157, 22.622], [-0.432, 3.261, 22.621], [-6.785, 8.61, 22.618], [-5.111, 5.934, 22.619], [0.573, 11.286, 22.622], [2.244, 8.612, 22.621], [-4.109, 13.962, 22.617], [-2.436, 11.285, 22.62], [-0.766, 8.61, 22.623], [0.906, 5.938, 22.62], [-5.446, 11.286, 22.618], [-3.774, 8.608, 22.62], [-2.103, 5.936, 22.622], [-1.878, 2.368, 24.304], [3.81, 7.722, 24.305], [-2.542, 13.078, 24.303], [-0.871, 10.39, 24.307], [0.797, 7.724, 24.31], [2.472, 5.055, 24.303], [-3.881, 10.389, 24.298], [-2.21, 7.716, 24.313], [-0.538, 5.054, 24.306], [1.136, 2.365, 24.296], [-5.219, 7.716, 24.306], [-3.549, 5.05, 24.31]]}, "structure_relaxed_in_r2scan": {"lattice_angstrom": [[4.013, 8.027, 0.0], [-8.027, 8.027, 0.0], [-1.449, 1.221, 38.976]], "species": ["B", "B", "B", "B", "B", "B", "B", "B", "B", "B", "B", "B", "B", "B", "B", "B", "B", "B", "B", "B", "B", "B", "B", "B", "Ta", "Ta", "Ta", "Ta", "Ta", "Ta", "Ta", "Ta", "Ta", "Ta", "Ta", "Ta", "Ge", "Ge", "Ge", "Ge", "Ge", "Ge", "Ge", "Ge", "Ge", "Ge", "Ge", "Ge", "Ge", "Ge", "Ge", "Ge", "Ge", "Ge", "Ge", "Ge", "Ge", "Ge", "Ge", "Ge", "Ge", "Ge", "Ge", "Ge", "Ge", "Ge", "Ge", "Ge", "Ge", "Ge", "Ge", "Ge", "Ge", "Ge", "Ge", "Ge", "Ge", "Ge", "Ge", "Ge", "Ge", "Ge", "Ge", "Ge", "Ge", "Ge", "Ge", "Ge", "Ge", "Ge", "Ge", "Ge", "Ge", "Ge", "Ge", "Ge", "Ge", "Ge", "Ge", "Ge", "Ge", "Ge", "Ge", "Ge", "Ge", "Ge", "Ge", "Ge", "Ge", "Ge", "Ge", "Ge", "Ge", "Ge", "Ge", "Ge", "Ge", "Ge", "Ge", "Ge", "Ge", "Ge", "Ge", "Ge", "Ge", "Ge", "Ge", "Ge", "Ge", "Ge", "Ge", "Ge", "Ge", "Ge", "Ge", "Ge", "Ge", "Ge", "Ta", "Ta", "Ta", "Ta", "Ta", "Ta", "Ta", "Ta", "Ta", "Ta", "Ta", "Ta", "B", "B", "B", "B", "B", "B", "B", "B", "B", "B", "B", "B", "B", "B", "B", "B", "B", "B", "B", "B", "B", "B", "B", "B", "Ta", "Ta", "Ta", "Ta", "Ta", "Ta", "Ta", "Ta", "Ta", "Ta", "Ta", "Ta", "B", "B", "B", "B", "B", "B", "B", "B", "B", "B", "B", "B", "B", "B", "B", "B", "B", "B", "B", "B", "B", "B", "B", "B", "Ta", "Ta", "Ta", "Ta", "Ta", "Ta", "Ta", "Ta", "Ta", "Ta", "Ta", "Ta", "B", "B", "B", "B", "B", "B", "B", "B", "B", "B", "B", "B", "B", "B", "B", "B", "B", "B", "B", "B", "B", "B", "B", "B", "Ta", "Ta", "Ta", "Ta", "Ta", "Ta", "Ta", "Ta", "Ta", "Ta", "Ta", "Ta"], "cartesian_positions_angstrom": [[1.001, 1.99, -13.037], [-1.01, 10.016, -13.034], [-4.016, 10.012, -13.048], [-2.68, 12.702, -13.02], [-2.012, 1.991, -13.018], [-2.572, 10.917, -13.026], [-5.58, 10.919, -13.032], [-5.364, 7.329, -13.01], [-2.354, 7.326, -13.008], [2.333, 4.681, -13.007], [-0.671, 4.668, -12.997], [3.661, 7.343, -12.992], [-0.565, 2.897, -13.011], [-3.917, 8.222, -13.034], [-6.93, 8.23, -13.016], [-3.691, 4.67, -12.996], [0.433, 10.922, -13.01], [0.657, 7.34, -12.992], [-0.907, 8.226, -13.015], [-4.254, 13.603, -12.995], [2.101, 8.239, -13.0], [-5.251, 5.563, -12.995], [-2.246, 5.561, -12.992], [0.772, 5.568, -12.984], [-2.472, 9.121, -11.474], [-5.455, 9.13, -11.475], [-0.444, 1.12, -11.43], [0.528, 9.145, -11.428], [0.922, 3.751, -11.4], [-1.135, 11.793, -11.398], [-4.123, 11.81, -11.436], [-2.117, 3.766, -11.392], [-2.798, 14.482, -11.37], [-0.784, 6.435, -11.37], [-3.8, 6.457, -11.338], [2.22, 6.47, -11.331], [-3.956, 10.07, -9.339], [-0.521, 4.558, -9.342], [3.726, 7.618, -9.282], [0.48, 7.523, -9.288], [-3.637, 4.658, -9.321], [-1.996, 2.045, -9.243], [2.495, 4.689, -9.283], [-2.589, 12.635, -9.273], [-5.463, 7.489, -9.253], [-1.08, 9.963, -9.196], [-6.797, 10.003, -9.192], [-2.33, 7.545, -9.234], [-4.063, 12.101, -7.254], [-3.947, 7.99, -7.267], [-0.765, 4.064, -6.944], [-3.295, 4.068, -6.942], [0.785, 7.942, -6.895], [3.299, 7.953, -6.882], [-0.038, 2.012, -5.738], [-0.002, 5.999, -5.644], [0.039, 10.024, -5.747], [-3.993, 6.057, -5.69], [-4.024, 10.028, -5.758], [-4.023, 13.996, -5.658], [-6.02, 6.02, -4.257], [-6.02, 10.033, -4.257], [2.007, 6.02, -4.257], [-2.007, 2.007, -4.257], [-2.007, 6.02, -4.257], [-2.007, 10.033, -4.257], [-6.02, 8.027, -2.838], [-6.02, 12.04, -2.838], [2.007, 8.027, -2.838], [-2.007, 4.013, -2.838], [-2.007, 8.027, -2.838], [-2.007, 12.04, -2.838], [-4.013, 4.013, -1.419], [-4.013, 8.027, -1.419], [-4.013, 12.04, -1.419], [-8.027, 8.027, -1.419], [0.0, 4.013, -1.419], [0.0, 8.027, -1.419], [-4.013, 6.02, 0.0], [-4.013, 10.033, 0.0], [-4.013, 14.047, 0.0], [0.0, 2.007, 0.0], [0.0, 6.02, 0.0], [0.0, 10.033, 0.0], [-2.007, 2.007, 1.419], [-2.007, 6.02, 1.419], [-2.007, 10.033, 1.419], [-6.02, 6.02, 1.419], [-6.02, 10.033, 1.419], [2.007, 6.02, 1.419], [-2.007, 4.013, 2.838], [-2.007, 8.027, 2.838], [-2.007, 12.04, 2.838], [-6.02, 8.027, 2.838], [-6.02, 12.04, 2.838], [2.007, 8.027, 2.838], [-8.027, 8.027, 4.257], [0.0, 4.013, 4.257], [0.0, 8.027, 4.257], [-4.013, 4.013, 4.257], [-4.013, 8.027, 4.257], [-4.013, 12.04, 4.257], [0.012, 2.001, 5.626], [0.001, 6.025, 5.728], [0.006, 10.031, 5.621], [-4.0, 6.022, 5.716], [-4.01, 10.043, 5.619], [-4.006, 14.051, 5.74], [-2.003, 10.083, 6.991], [2.014, 9.986, 6.997], [-6.005, 10.066, 7.005], [-2.005, 6.015, 7.191], [-5.987, 6.04, 7.184], [2.0, 6.016, 7.204], [-2.01, 8.137, 8.483], [-2.001, 3.901, 8.495], [-5.996, 8.133, 8.517], [-2.021, 12.005, 8.551], [2.034, 8.079, 8.594], [-5.977, 11.978, 8.569], [0.021, 11.279, 9.768], [-3.98, 8.83, 9.77], [-0.045, 8.772, 9.8], [-0.006, 3.256, 9.774], [0.068, 0.749, 9.873], [-3.992, 11.36, 9.947], [-5.22, 5.859, 12.026], [-2.044, 5.873, 12.022], [1.082, 6.003, 12.039], [-4.101, 13.967, 12.071], [-3.496, 3.452, 12.186], [2.352, 8.544, 12.167], [-2.437, 11.271, 12.18], [-0.428, 3.494, 12.194], [-6.832, 8.535, 12.2], [-0.598, 8.495, 12.213], [-5.396, 11.238, 12.208], [-3.805, 8.537, 12.207], [-1.913, 2.334, 14.256], [-0.882, 10.334, 14.288], [-2.228, 7.65, 14.241], [1.089, 2.328, 14.296], [-3.904, 10.334, 14.305], [-5.273, 7.658, 14.294], [-3.585, 5.016, 14.316], [2.453, 4.994, 14.311], [0.797, 7.656, 14.332], [-2.583, 13.02, 14.315], [-0.55, 5.017, 14.325], [3.781, 7.668, 14.34], [-2.351, 9.448, 15.895], [-2.025, 4.116, 15.902], [0.658, 9.462, 15.899], [-1.018, 12.128, 15.903], [-0.354, 1.44, 15.899], [0.548, 11.24, 15.9], [-5.37, 9.452, 15.901], [-4.029, 12.122, 15.915], [0.989, 4.104, 15.916], [-0.465, 3.219, 15.902], [-0.789, 8.558, 15.896], [-3.693, 6.79, 15.894], [-2.458, 11.225, 15.91], [-0.685, 6.79, 15.909], [-3.798, 8.553, 15.896], [-5.475, 11.228, 15.912], [2.331, 6.778, 15.925], [-6.701, 6.777, 15.917], [2.22, 8.571, 15.919], [-6.811, 8.559, 15.92], [-2.127, 5.892, 15.91], [-5.138, 5.882, 15.913], [-4.133, 13.903, 15.926], [0.891, 5.881, 15.927], [-1.914, 2.33, 17.603], [3.778, 7.674, 17.611], [-2.572, 13.017, 17.607], [-0.904, 10.349, 17.601], [0.766, 7.675, 17.608], [2.443, 4.992, 17.613], [-3.916, 10.343, 17.6], [-2.244, 7.673, 17.606], [-0.568, 5.0, 17.609], [1.101, 2.316, 17.599], [-5.256, 7.675, 17.605], [-3.58, 5.0, 17.607], [-0.342, 1.428, 19.259], [-6.695, 6.778, 19.262], [-1.011, 12.131, 19.26], [0.663, 9.455, 19.26], [2.333, 6.78, 19.264], [-4.02, 12.128, 19.261], [-2.349, 9.455, 19.257], [-0.675, 6.782, 19.264], [0.995, 4.104, 19.262], [-5.359, 9.454, 19.257], [-3.686, 6.78, 19.258], [-2.014, 4.108, 19.26], [-0.462, 3.213, 19.253], [-6.816, 8.563, 19.26], [-5.143, 5.888, 19.259], [0.542, 11.241, 19.254], [2.214, 8.564, 19.257], [-4.14, 13.914, 19.26], [-2.468, 11.238, 19.252], [-0.795, 8.565, 19.255], [0.876, 5.89, 19.26], [-5.48, 11.238, 19.253], [-3.806, 8.563, 19.254], [-2.134, 5.891, 19.258], [-1.905, 2.323, 20.935], [3.78, 7.668, 20.933], [-2.572, 13.022, 20.938], [-0.902, 10.348, 20.93], [0.77, 7.673, 20.937], [2.444, 4.993, 20.94], [-3.914, 10.345, 20.927], [-2.239, 7.673, 20.941], [-0.564, 4.996, 20.936], [1.104, 2.319, 20.928], [-5.252, 7.671, 20.938], [-3.572, 4.991, 20.933], [-0.343, 1.43, 22.605], [-6.696, 6.78, 22.611], [-1.006, 12.131, 22.614], [0.662, 9.457, 22.612], [2.333, 6.782, 22.614], [-4.02, 12.13, 22.608], [-2.347, 9.454, 22.609], [-0.674, 6.782, 22.614], [0.997, 4.106, 22.61], [-5.359, 9.453, 22.604], [-3.684, 6.778, 22.613], [-2.011, 4.106, 22.614], [-0.462, 3.215, 22.612], [-6.818, 8.565, 22.616], [-5.142, 5.888, 22.616], [0.543, 11.242, 22.614], [2.212, 8.568, 22.617], [-4.14, 13.918, 22.615], [-2.466, 11.239, 22.607], [-0.796, 8.567, 22.618], [0.877, 5.892, 22.62], [-5.478, 11.241, 22.608], [-3.806, 8.564, 22.618], [-2.131, 5.891, 22.619], [-1.909, 2.323, 24.268], [3.779, 7.673, 24.27], [-2.574, 13.026, 24.265], [-0.902, 10.344, 24.268], [0.764, 7.683, 24.28], [2.444, 5.003, 24.266], [-3.914, 10.35, 24.255], [-2.242, 7.672, 24.273], [-0.567, 5.004, 24.272], [1.102, 2.32, 24.258], [-5.25, 7.669, 24.268], [-3.58, 5.003, 24.272]]}}], "notes_on_the_results": {"notes": ["at hole barriers under 0.02 eV the Fermi level is inside r²SCAN's own valence band, whose holes may hold the barrier up", "the search could add or remove atoms at the chemical potentials given, as if from a reservoir, and the interface energy includes what that gained; had the two crystals been their only source, with pure elements left over, the same cells would give 2.28 J/m², or less if those elements reacted in turn"]}, "run_times": ["structure search with the learned potential PET-MAD, 7 runs (150 to 264 atoms): 747 to 1,766 s each on 16 vCPUs (AMD EPYC, Intel Xeon).", "r²SCAN relaxation in our DFT code (209 atoms): 286 s on 16 vCPUs (AMD EPYC).", "r²SCAN single point in our DFT code (209 atoms): 368 s on 60 vCPUs (AMD EPYC).", "r²SCAN relaxation in our DFT code (258 atoms): 387 s on 60 vCPUs (AMD EPYC).", "r²SCAN single point in our DFT code (258 atoms): 599 s on 60 vCPUs (AMD EPYC)."]}